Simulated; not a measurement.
{"formula": "Sc6IrSe2", "space_group": "P-62m", "property": "optical response and colour of a metal", "method": {"name": "r²SCAN", "program": "dft", "known_error": "In our tests on 21 metals, its reflectance near 633 nm missed the measured one by 4 percentage points in the median, but by 19 to 28 in copper, TiN and AuAl₂, and in an earlier test by 38 in VN."}, "notes": ["The spectrum is that of independent particles, without local fields or spin–orbit coupling. The free electrons' damping isn't calculated, but taken as 0.1 eV. The transitions between bands are smeared by 0.1 eV, and their lifetimes, which would smooth peaks and dips, are left out.", "A reflectance is a flat surface's at normal incidence, and the colour is that of its mirror reflection in daylight. They and ε are means over polarisations. The film is free-standing and has that mean ε, and the sunlight is AM1.5G. The sphere is far smaller than the wavelength, and a value for a range is a mean over photon energy. The dip is the lowest clear local minimum from 390 to 750 nm, and its place is only rough.", "The lowest plasmon is taken as the first energy at which ε₁ rises through zero with an ε₂ under 2, or under 5 if that zero is sharp. The strongest peak of energy loss can lie far higher. Over 8 eV ε₁ often grazes zero, so the plasmon can be many eV wide, and another zero could have counted. Its energy hasn't been tested against measurement."], "structure": {"cell": {"a": 7.46, "c": 3.748}, "sites": [["Sc", "3f", 0.397, 0, 0], ["Sc", "3g", 0.7488, 0, 0.5], ["Ir", "1a", 0, 0, 0], ["Se", "2d", "1/3", "2/3", 0.5]], "relaxed_in": "r²SCAN", "starting_structure": "a calculated one from the Open Quantum Materials Database"}, "values": {"unscreened_plasma_energy_of_free_electrons_eV": 1.81, "least_unscreened_plasma_energy_over_polarisations_eV": 1.35, "polarisation_of_plasmon_and_onset": "along c", "lowest_plasmon_eV": 10.17, "interband_onset_eV": null, "reflectance_percent": {"450 nm": 36, "550 nm": 53, "633 nm": 59, "650 nm": 60}, "permittivity_at_633_nm": {"ε1": -5.5, "ε2": 16}, "dip_in_reflectance": {"wavelength_nm": 440, "reflectance_percent": 35}, "interband_ε2": {"0.5 eV": 59, "0.75 eV": 36, "1 eV": 28, "1.25 eV": 29, "1.5 eV": 25, "2 eV": 15, "3 eV": 11, "5 eV": 8.2}, "plasmonic_quality_−ε1/ε2_at_633_nm": 0.34, "colour_CIELAB": {"L*": 77, "a*": 3, "b*": 16, "C*": 17}, "sunlight_absorbed_by_an_opaque_piece_percent": 46, "daylight_through_a_10_nm_film_percent": 36, "width_of_hyperbolic_range_eV": 0.0, "absorption_of_a_small_sphere_in_water_um2_per_um3": {"400 to 700 nm": 21, "700 to 1350 nm": 5.0}, "mean_interband_ε2_from_800_to_2500_nm": 33}, "ground_state": {"method": "r²SCAN", "program": "dft", "energy_above_hull_meV_per_atom": 96, "magnetic_order": "none"}, "notes_on_the_results": {"notes": ["The free electrons' plasma energy is 1.81 eV (1.3 across c and 2.5 along c). The plasmon is given for light polarised along c, where the crystal conducts best. That polarisation's ε₁ first rises through zero at 0.93 eV, but with an ε₂ of 30 that is too damped to count as a plasmon. The lowest zero that is sharp, or has little loss, is the plasmon at 10.17 eV.", "Up to 8 eV, the mean ε₂ of the transitions between bands has local peaks of 12 at 3.3 eV and 7.4 at 6.0 eV. For light polarised along c, the ε₂ of the transitions between bands is already over 1 at 0.3 eV, the lowest energy that is looked at, so no onset is given. A clear window, in which it stays under 1 just above the plasmon, is looked for only where the plasmon lies under 5 eV.", "At 633 nm, depending on the polarisation, it reflects 56% across c and 65% along c, a contrast of 10 points by the unrounded values.", "Between 0.5 and 5 eV, a small sphere of it in water absorbs with its most prominent peak at 2.40 eV, where its cross-section for each volume is 29 μm² per μm³ and ε is −2.7 + 6.8i for the polarisation that absorbs most. By 5 eV that cross-section has risen further, to 56. The sphere's plasmon needs ε₁ near −3.5 and a small ε₂.", "From 0.3 eV, the lowest energy that is looked at, to 0.93 eV, ε₁ is negative for one polarisation and positive for another, and that is the widest of several such stretches. But to count as hyperbolic it has to be larger in size than ε₂ in both, and no such range is 0.05 eV wide. Within that stretch it comes nearest at 0.64 eV, where ε is 8.1 + 44i across c and −32 + 43i along c."]}, "run_times": {"this_property": ["r²SCAN single point with independent-particle optics (9 atoms, 432 k-points, 147 bands, k·p interpolation between the k-points): 78 s on 4 vCPUs (AMD EPYC)."]}}